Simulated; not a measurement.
{"formula": "NaCuIn2Se4", "space_group": "I-4", "property": "relaxed structure and formation energy", "method": {"name": "r²SCAN+rVV10", "program": "dft"}, "notes": ["A learned potential took the relaxation's first steps, and DFT finished it. No distortion of lower symmetry was looked for, except any that an order of spins or orbitals brings, so the crystal may be unstable against one.", "The hull is built from a list of measured and predicted phases of these elements, in the same method. Most of those were relaxed by a learned potential and then loosely by DFT, which in a few left the potential's cell as it was.", "In our tests the cohesive energies of 22 transition metals missed by 0.4 eV per atom on average, and a compound carries its elements' errors in proportion.", "A label such as In1 counts that element's sites, in the structure's order.", "The formation energy is relative to bcc Na, fcc Cu, fcc In and trigonal Se.", "Our list of phases has no other structure of this formula, so none was compared.", "r²SCAN+rVV10 puts Cu's and Ag's filled d levels too high, so such a compound's gap is typically 0.6 to 1.1 eV too narrow, and can close."], "caution": "Some of these results are doubtful; see the notes after them.", "values": {"formation_energy_eV_per_atom": -0.719, "energy_above_hull_meV_per_atom": 56, "cohesive_energy_eV_per_atom": 3.39, "band_gap_eV": 0.58, "gap_is_direct": true, "least_direct_gap_eV": 0.58, "density_g_per_cm3": 4.88, "volume_Å3_per_atom": 26.9, "magnetic_order": "none", "dimensions_of_bonding": 3, "is_polar": false, "nearest_neighbours_Å": {"Cu–Se": 2.43, "In–Se": 2.6, "Na–Se": 2.75}, "neighbours": {"Na": "4 Se at 2.75 Å [NaSe₄ tetrahedron]", "Cu": "4 Se at 2.43 Å [CuSe₄ tetrahedron]", "In1": "4 Se at 2.60 Å [InSe₄ tetrahedron, angles 104 to 112°]", "In2": "4 Se at 2.62 Å [InSe₄ tetrahedron, angles 105 to 118°]", "Se": "1 Cu at 2.43 Å, 2 In at 2.60 and 2.62 Å and 1 Na at 2.75 Å"}, "lowest_mixture_of_other_formulas": [{"formula": "CuInSe2", "space_group": "I-42d", "share_of_atoms": 0.5, "formation_energy_eV_per_atom": -0.537, "structure_is_from": "the Materials Project"}, {"formula": "NaInSe2", "space_group": "R-3m", "share_of_atoms": 0.5, "formation_energy_eV_per_atom": -1.013, "structure_is_from": "the Materials Project"}], "energy_above_that_mixture_meV_per_atom": 56}, "structure": {"cell": {"a": 6.039, "c": 11.804}, "sites": [["Na", "2a", 0, 0, 0], ["Cu", "2c", 0, 0.5, 0.25], ["In", "2b", 0, 0, 0.5], ["In", "2d", 0, 0.5, 0.75], ["Se", "8g", 0.2261, 0.2518, 0.364]], "relaxed_in": "r²SCAN+rVV10", "before_relaxation": {"source": "a calculated one from the Open Quantum Materials Database", "space_group": "I-4", "cell": {"a": 6.094, "c": 12.069}, "sites": [["Na", "2a", 0, 0, 0], ["Cu", "2c", 0, 0.5, 0.25], ["In", "2b", 0, 0, 0.5], ["In", "2d", 0, 0.5, 0.75], ["Se", "8g", 0.2252, 0.2519, 0.3641]]}}, "notes_on_the_results": {"notes": ["With a gap as narrow as this crystal's, r²SCAN+rVV10 can put the wrong valley lowest, as it does in Ge.", "Through its 4 Se, Na shares corners with 4 Cu and 8 In. Through its 4 Se, Cu shares corners with 4 Na and 8 In. Through its 4 Se, each In shares corners with 4 Na, 4 Cu and 4 In (In–Se–In 108°).", "No moments survive from a start with parallel spins.", "The band gap is direct, at Γ."], "on_the_method": {"known_error": "On compounds with a large volume per atom in our tests, it missed measured formation enthalpies by 0.06 eV per atom and volumes by 1.7% on average. Its competing phases and elements may have used any of our builds. Put on one zero, their energies agreed within 0.13 meV per atom in nine of ten, but about one magnetic run in fifty ended in another state."}}, "run_times": {"relaxation_and_ground_state": ["The learned potential PET-MAD, first guess at the structure, which DFT may not use (8 atoms): 11 s on 4 vCPUs (Intel Xeon).", "r²SCAN+rVV10 single point, 3 runs (8 atoms): from 17 s (4×4×4 k-mesh, spin-polarised) to 27 s (200 k-points) on 4 vCPUs (Intel Xeon), summing to 69 s.", "r²SCAN+rVV10 relaxation (8 atoms, 5×5×5 k-mesh, 5 steps): 12 s on 16 vCPUs (Intel Xeon).", "r²SCAN+rVV10 single point with band energies (8 atoms, 5×5×5 k-mesh, bands at 97 k-points): 11 s on 16 vCPUs (Intel Xeon).", "r²SCAN+rVV10 single point with band energies (8 atoms, 5×5×5 k-mesh, bands at 3 k-points): 20 s on 4 vCPUs (Intel Xeon).", "Together these used 13 vCPU-minutes."]}}